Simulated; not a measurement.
{"formula": "CsCaTiCl6", "space_group": "C2", "property": "magnetic ground state among collinear orders", "method": {"name": "r²SCAN+U+rVV10 (U = 1.4 eV on Ti)", "program": "dft", "known_error": "On oxides and halides with a U in our tests, it told rightly whether a magnet has a net moment or is an antiferromagnet in 158 of 184, missed measured ordered moments by 0.3 μB on average, and gave an order to 10 of 11 that really have none. Its competing phases and elements may have used any of our builds. Put on one zero, their energies agreed within 0.13 meV per atom in nine of ten, but about one magnetic run in fifty ended in another state."}, "notes": ["The moments are spins alone, and a site's is that within a sphere whose radius is about 0.4 of its atom's shortest bond.", "The crystal's structure is within 0.1 Å of space group P312.", "In our tests on five chlorides and bromides, the gap in r²SCAN with a U was up to 1.5 eV too narrow.", "A U can give moments to a compound with one d electron that really has none, as it does the metal SrVO₃, and VO₂, whose ions really pair.", "With a U, an order of the d orbitals can distort a crystal far more than it really does."], "caution": "Some of these results are doubtful; see the notes after them.", "values": {"magnetic_order": "ferromagnetic", "kind_of_order_is_decided_in_this_method": false, "net_moment_μB_per_formula_unit": 1.0, "magnetisation_T": 0.039, "site_moments_μB": {"Ti": 0.84}, "list_of_orders": [{"order": "parallel spins", "energy_meV_per_magnetic_atom": 0}, {"order": "spins opposed in none of the Ti–Ti pairs at 6.72 Å and all at 7.60 Å", "energy_meV_per_magnetic_atom": 0.0}, {"order": "spins opposed in half of the Ti–Ti pairs at 6.72 Å and none at 7.60 Å", "energy_meV_per_magnetic_atom": 0.0}, {"order": "spins opposed in half of the Ti–Ti pairs at 6.72 Å and all at 7.60 Å", "energy_meV_per_magnetic_atom": 0.0}, {"order": "spins opposed in all of the Ti–Ti pairs at 6.72 Å and all at 7.60 Å", "energy_meV_per_magnetic_atom": 0.2}]}, "structure": {"cell": {"a": 6.774, "b": 11.6, "c": 7.604, "beta": 90.42}, "sites": [["Cs", "2a", 0, 0, 0], ["Ca", "2b", 0, 0.6684, 0.5], ["Ti", "2b", 0, 0.3325, 0.5], ["Cl", "4c", 0.1337, 0.4854, 0.6885], ["Cl", "4c", 0.163, 0.1932, 0.6902], ["Cl", "4c", 0.2068, 0.8252, 0.6894]], "relaxed_in": "r²SCAN+U+rVV10 (U = 1.4 eV on Ti)", "starting_structure": "a calculated one from the Alexandria database"}, "ground_state": {"method": "r²SCAN+U+rVV10", "program": "dft", "energy_above_hull_meV_per_atom": 51}, "notes_on_the_results": {"notes": ["By their coarse meshes of k-points, the list's energies can be several meV off.", "The lowest orders that were compared lie within 1 meV per magnetic atom of each other, so in this method the crystal would order only below about 10 K, if at all, unless other pairs of spins couple more strongly.", "The crystal's relaxation began in space group P312 with 9 atoms in the primitive cell, and didn't keep that symmetry.", "The magnetic order is undecided, since the lowest states are too close to rank with confidence. One of them has opposed spins and no net moment, and the values are for another.", "This is the lowest state found from seven collinear starts. The list's distances and energies, per Ti, are from rougher runs with fewer k-points, on the structure relaxed from parallel spins. With the full k-points, and relaxed only where that promised a gain, the best other state lies within 0.1 meV per Ti of it. In the rougher runs, an opposed order at 0.0 meV per Ti has a gap in r²SCAN+U+rVV10 that is 0.10 eV wider than parallel spins'. The list leaves out further states, from +0.2 up.", "The electrons with a U may settle in several states, and this is the lowest that a search found in this cell. The orbitals with a U have less symmetry than the starting structure, and the atoms were free to follow. A run that starts from free atoms' orbitals, with high parallel spins, ends instead in another insulating state. That lies 2 meV per atom above the lowest state that a search of the orbitals finds, with both on a starting guess that a learned potential had relaxed and DFT hadn't."]}}